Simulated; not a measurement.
{"formula": "Ca2MnGaO5", "space_group": "Pnma", "property": "phonon spectrum", "method": {"name": "harmonic phonons by finite displacements in r²SCAN+U", "program": "The DFT code for the forces and phonopy 4.13 for the interpolation, with our own scripts for the force constants and sums", "known_error": "In our tests on crystals that r²SCAN makes magnetic metals, the highest optical frequency at Γ, without any longitudinal shift, was typically 4% from the measured one and at worst 19% (12 crystals), but it gave a stable ferromagnet (hcp Co) a large imaginary mode in two programs."}, "notes": ["The force constants are from frozen waves at 8 distinct wavevectors, on a superlattice that is at least 10 Å across. The softest waves were calculated again with more k-points.", "The electrons are smeared by 0.15 eV, which weakens any anomaly that comes from the Fermi surface.", "The sums over the modes are given whether or not the crystal survives to each temperature, and leave out anharmonicity, thermal expansion, the electrons' part and the spins' part.", "The k-points can move a metal's low modes far: in our tests a denser mesh raised one by half in one metal, and made a large imaginary one real in another.", "An instability that the Fermi surface causes between the calculated wavevectors could be missed, as could a weak one to a uniform strain.", "The Debye temperature is that of a Debye spectrum with the same mean frequency, and can lie far from the usual one, which rests on the sound waves.", "The dispersion's lines are in the reciprocal axes of the conventional cell, and run from Γ up to the wave that doubles the primitive cell. A point with * is interpolated, which is least sure for the lowest branches, and can make a real mode imaginary. Only the lowest and the highest modes are listed, and … stands for the rest.", "Wavevectors q are in the reciprocal axes of the conventional cell.", "The remaining notes are on the crystal's structure and ground state.", "r²SCAN+U can choose the wrong magnetic order, or give one to a crystal that really has none."], "caution": "Some of these results are doubtful; see the notes after them.", "structure": {"cell": {"a": 5.322, "b": 14.975, "c": 5.541}, "sites": [["Ca", "8d", 0.019, 0.1099, 0.4753], ["Mn", "4a", 0, 0, 0], ["Ga", "4c", 0.0459, 0.25, 0.9343], ["O", "4c", 0.3973, 0.25, 0.8756], ["O", "8d", 0.0346, 0.644, 0.9264], ["O", "8d", 0.236, 0.5149, 0.2686]], "relaxed_in": "r²SCAN+U (U = 1.7 eV on Mn)", "starting_structure": "a calculated one from the Materials Project"}, "values": {"has_imaginary_modes": false, "highest_frequency_cm-1": 705, "optical_frequencies_at_gamma_cm-1": [63, 76, 82, 92, 92, 103, 106, 130, 138, 142, 142, 154, 154, 164, 165, 169, 171, 175, 180, 188, 189, 190, 191, 191, 194, 195, 195, 201, 202, 204, 206, 215, 221, 231, 232, 233, 238, 239, 241, 243, 244, 249, 255, 255, 266, 267, 268, 277, 277, 279, 284, 286, 292, 294, 298, 307, 311, 315, 315, 329, 336, 339, 340, 341, 343, 345, 353, 358, 361, 366, 370, 375, 391, 394, 397, 407, 410, 414, 416, 416, 446, 446, 458, 461, 464, 474, 479, 586, 586, 588, 591, 592, 596, 605, 609, 617, 620, 641, 648, 656, 672, 692, 695, 701, 705], "frequencies_at_zone_boundary_cm-1": {"q = (0, 1/2, 0)": [44, 44, 45, 45, 63, 63, 101, 101, 118, 118, 121, 121, 152, 152, 152, 152, 172, 172, 177, 177, 179, 179, 182, 182, 188, 188, 195, 195, 197, 197, 201, 201, 205, 205, 218, 218, 222, 222, 224, 224, 246, 246, 246, 246, 250, 250, 260, 260, 266, 266, 277, 277, 285, 285, 296, 296, 298, 298, 299, 299, 313, 313, 332, 332, 341, 341, 345, 345, 355, 355, 362, 362, 365, 365, 387, 387, 392, 392, 407, 407, 415, 415, 416, 416, 452, 452, 463, 463, 477, 477, 586, 586, 592, 592, 592, 592, 606, 606, 619, 619, 650, 650, 657, 657, 694, 694, 703, 703], "q = (0, 0, 1/2)": [76, 76, 91, 91, 99, 99, 100, 100, 130, 130, 130, 130, 133, 133, 141, 141, 149, 149, 153, 153, 170, 170, 184, 184, 184, 184, 196, 196, 205, 205, 206, 206, 207, 207, 222, 222, 232, 232, 237, 237, 242, 242, 254, 254, 256, 256, 272, 272, 272, 272, 283, 283, 286, 286, 296, 296, 301, 301, 308, 308, 314, 314, 324, 324, 328, 328, 355, 355, 357, 357, 361, 361, 373, 373, 393, 393, 397, 397, 404, 404, 429, 429, 446, 446, 467, 467, 490, 490, 510, 510, 511, 511, 590, 590, 595, 595, 596, 596, 611, 611, 649, 649, 666, 666, 698, 698, 702, 702], "q = (0, 1/2, 1/2)": [79, 79, 91, 91, 91, 91, 105, 105, 120, 120, 137, 137, 137, 137, 143, 143, 156, 156, 157, 157, 163, 163, 180, 180, 184, 184, 196, 196, 199, 199, 204, 204, 216, 216, 224, 224, 230, 230, 236, 236, 240, 240, 246, 246, 261, 261, 266, 266, 278, 278, 283, 283, 288, 288, 292, 292, 304, 304, 306, 306, 318, 318, 318, 318, 330, 330, 356, 356, 356, 356, 360, 360, 373, 373, 389, 389, 402, 402, 408, 408, 418, 418, 456, 456, 463, 463, 489, 489, 509, 509, 512, 512, 590, 590, 590, 590, 600, 600, 611, 611, 653, 653, 658, 658, 700, 700, 702, 702], "q = (1/2, 0, 0)": [80, 80, 96, 96, 102, 102, 111, 111, 115, 115, 126, 126, 128, 128, 136, 136, 147, 147, 149, 149, 169, 169, 181, 181, 192, 192, 199, 199, 203, 203, 213, 213, 225, 225, 225, 225, 229, 229, 256, 256, 256, 256, 260, 260, 264, 264, 268, 268, 274, 274, 292, 292, 298, 298, 312, 312, 319, 319, 321, 321, 323, 323, 332, 332, 337, 337, 344, 344, 350, 350, 363, 363, 365, 365, 388, 388, 394, 394, 421, 421, 430, 430, 450, 450, 461, 461, 472, 472, 512, 512, 514, 514, 571, 571, 582, 582, 598, 598, 601, 601, 651, 651, 663, 663, 697, 697, 701, 701], "q = (1/2, 1/2, 0)": [86, 86, 86, 86, 105, 105, 105, 105, 120, 120, 120, 120, 137, 137, 137, 137, 155, 155, 155, 155, 166, 166, 166, 166, 194, 194, 194, 194, 210, 210, 210, 210, 225, 225, 225, 225, 241, 241, 241, 241, 258, 258, 258, 258, 268, 268, 268, 268, 280, 280, 280, 280, 311, 311, 311, 311, 315, 315, 315, 315, 330, 330, 330, 330, 339, 339, 339, 339, 360, 360, 360, 360, 370, 370, 370, 370, 410, 410, 410, 410, 441, 441, 441, 441, 468, 468, 468, 468, 513, 513, 513, 513, 575, 575, 575, 575, 601, 601, 601, 601, 655, 655, 655, 655, 700, 700, 700, 700], "q = (1/2, 0, 1/2)": [94, 94, 96, 96, 119, 119, 129, 129, 132, 132, 133, 133, 140, 140, 141, 141, 154, 154, 157, 157, 163, 163, 165, 165, 169, 169, 189, 189, 190, 190, 217, 217, 218, 218, 220, 220, 234, 234, 241, 241, 252, 252, 257, 257, 267, 267, 278, 278, 281, 281, 290, 290, 299, 299, 312, 312, 313, 313, 317, 317, 319, 319, 335, 335, 338, 338, 345, 345, 351, 351, 362, 362, 385, 385, 389, 389, 400, 400, 425, 425, 440, 440, 466, 466, 472, 472, 479, 479, 549, 549, 567, 567, 588, 588, 589, 589, 590, 590, 601, 601, 652, 652, 664, 664, 698, 698, 703, 703], "q = (1/2, 1/2, 1/2)": [95, 95, 95, 95, 124, 124, 124, 124, 134, 134, 134, 134, 139, 139, 139, 139, 155, 155, 155, 155, 161, 161, 161, 161, 181, 181, 181, 181, 201, 201, 201, 201, 225, 225, 225, 225, 231, 231, 231, 231, 262, 262, 262, 262, 269, 269, 269, 269, 285, 285, 285, 285, 303, 303, 303, 303, 317, 317, 317, 317, 328, 328, 328, 328, 342, 342, 342, 342, 357, 357, 357, 357, 387, 387, 387, 387, 410, 410, 410, 410, 455, 455, 455, 455, 477, 477, 477, 477, 558, 558, 558, 558, 589, 589, 589, 589, 595, 595, 595, 595, 656, 656, 656, 656, 701, 701, 701, 701]}, "dispersion_cm-1": {"(ζ, 0, 0)": {"ζ = 0": [0, 0, 0, 63, 76, 82, 92, 93, 103, 106, 130, 138, 142, 143, 154, 154, 164, "…", 672, 692, 695, 701, 705], "ζ = 1/4*": [50, 59, 71, 77, 100, 101, 103, 107, 114, 124, 131, 133, 134, 143, 149, "…", 669, 696, 697, 700, 701], "ζ = 1/2": [80, 80, 96, 96, 102, 102, 111, 111, 115, 115, 126, 126, 128, 128, 136, 136, 147, 147, 149, 149, 169, 169, 181, 181, 192, 192, 199, 199, 203, 203, "…", 601, 601, 651, 651, 663, 663, 697, 697, 701, 701]}, "(0, ζ, 0)": {"ζ = 0": [0, 0, 0, 63, 76, 82, 92, 93, 103, 106, 130, 138, 142, 143, 154, 154, 164, "…", 672, 692, 695, 701, 705], "ζ = 1/4*": [22, 23, 35, 64, 66, 73, 98, 105, 106, 107, 127, 134, 145, 150, 154, "…", 667, 692, 695, 702, 704], "ζ = 1/2": [44, 44, 45, 45, 63, 63, 101, 101, 118, 118, 121, 121, 152, 152, 152, 152, 172, 172, 177, 177, 179, 179, 182, 182, 188, 188, 195, 195, 197, 197, "…", 619, 619, 650, 650, 657, 657, 694, 694, 703, 703]}, "(0, 0, ζ)": {"ζ = 0": [0, 0, 0, 63, 76, 82, 92, 93, 103, 106, 130, 138, 142, 143, 154, 154, 164, "…", 672, 692, 695, 701, 705], "ζ = 1/4*": [55, 58, 58, 66, 77, 96, 98, 118, 122, 122, 134, 135, 139, 144, 152, 153, 161, "…", 670, 696, 697, 701, 703], "ζ = 1/2": [76, 76, 91, 91, 99, 99, 100, 100, 130, 130, 131, 131, 133, 133, 141, 141, 149, 149, 153, 153, 170, 170, 184, 184, 184, 184, 196, 196, 205, 205, "…", 611, 611, 649, 649, 666, 666, 698, 698, 702, 702]}}, "density_of_states": {"bin_width_cm-1": 40, "percent_of_modes": [0, 2, 6, 9, 10, 10, 10, 9, 9, 7, 5, 5, 2, 1, 6, 2, 4, 4]}, "mean_frequency_cm-1": 327, "mean_frequency_by_element_cm-1": {"Ca": 214, "Mn": 283, "Ga": 248, "O": 396}, "debye_temperature_of_the_mean_frequency_K": 627, "widest_gap_cm-1": 21, "branch_groups": [{"branches": 100, "range_cm-1": [0, 620], "kinetic_energy_percent": {"O": 53, "Ca": 24, "Mn": 12, "Ga": 11}}, {"branches": 4, "range_cm-1": [641, 672], "kinetic_energy_percent": {"O": 83, "Ga": 16}}, {"branches": 4, "range_cm-1": [692, 705], "kinetic_energy_percent": {"O": 96}}], "zero_point_energy_meV_per_atom": 60.8, "vibrational_free_energy_meV_per_atom": {"50 K": 61, "100 K": 59, "200 K": 50, "298 K": 33, "600 K": -56, "1000 K": -231}, "vibrational_entropy_J_per_K_mol_atoms": {"50 K": 1.0, "100 K": 4.4, "200 K": 12.9, "298 K": 20.2, "600 K": 35.5, "1000 K": 47.8}, "isochoric_heat_capacity_J_per_K_mol_atoms": {"50 K": 2.5, "100 K": 8.2, "200 K": 16.2, "298 K": 19.9, "600 K": 23.4, "1000 K": 24.4}, "isochoric_specific_heat_at_298_K_J_per_g_K": 0.629, "mean_on_site_force_constant_N_per_m": {"Ca": 125, "Mn": 311, "Ga": 360, "O": 176}, "rms_displacement_along_one_axis_at_298_K_Å": {"Ca": 0.086, "Mn": 0.067, "Ga": 0.072, "O": 0.091}, "rms_displacement_along_one_axis_at_0_K_Å": {"Ca": 0.048, "Mn": 0.038, "Ga": 0.037, "O": 0.059}, "rms_displacement_by_axis_at_298_K_Å": {"Ca": {"a": 0.094, "b": 0.079, "c": 0.085}, "Mn": {"a": 0.057, "b": 0.082, "c": 0.059}, "Ga": {"a": 0.072, "b": 0.068, "c": 0.075}, "O": {"a": 0.093, "b": 0.092, "c": 0.087}}}, "ground_state": {"method": "r²SCAN+U", "program": "dft", "energy_above_hull_meV_per_atom": 0, "magnetic_order": "ferromagnetic", "kind_of_order_is_decided_in_this_method": false}, "notes_on_the_results": {"notes": ["The zone's boundary is listed only where a wave doubles the cell. The softest mode there has 30% of its kinetic energy on Ca, 27% on O, 22% on Ga and 21% on Mn, and moves the atoms mostly along a.", "It's calculated as a metal, without LO–TO splitting, so if the real crystal has a gap, the top of each band of modes may be too low.", "The forces are those of its calculated ferromagnetic order at 0 K.", "The remaining notes are on the crystal's structure and ground state.", "The magnetic order is undecided, since the lowest states are too close to rank with confidence.", "The crystal comes out as a metal with its U, which suits insulators: a U favours moments, and an order of charges or orbitals that would open a gap can be missed."]}, "run_times": {"this_property": ["r²SCAN+U single point, 142 runs (spin-polarised): from 45 s (36 atoms, 96 k-points) to 11 min (72 atoms, 48 k-points) on 16 vCPUs, summing to 6.8 h.", "r²SCAN+U single point, 10 runs (72 atoms, 128 k-points, spin-polarised): 3.0 to 4.4 min each on 32 vCPUs (AMD EPYC), summing to 40 min.", "phonopy, phonon spectrum and thermal properties from given force constants (36 atoms): 2 s on 4 vCPUs (AMD EPYC).", "phonopy, phonon density of states from given force constants (36 atoms): 2 s on 4 vCPUs (AMD EPYC).", "phonopy, phonon dispersion from given force constants (36 atoms): 2 s on 4 vCPUs (AMD EPYC).", "Together these used 130 vCPU-hours."]}}